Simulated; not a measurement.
{"formula": "LaIr2PdAl4", "space_group": "R-3m", "property": "Mössbauer parameters", "of": {"nucleus": "193Ir"}, "method": {"name": "r²SCAN", "program": "dft", "known_error": "These runs use's own PAW data, which differ from the ground state's."}, "notes": ["Spin–orbit coupling is left out, which can move the gradients at and beside Ir. In our tests it moved some heavy elements' by next to nothing, and Bi's in Bi₂Se₃ by over half."], "values": {"sites": {"Ir": {"isomer_shift_mm_per_s": 0.51, "quadrupole_splitting_mm_per_s": 0.46, "Vzz_1e21_V_per_m2": 3.0, "asymmetry": 0, "Vzz_axis": "along c (towards a neighbouring Al)"}}}, "structure": {"cell": {"a": 4.232, "c": 27.319}, "sites": [["La", "3a", 0, 0, 0], ["Ir", "6c", 0, 0, 0.2291], ["Pd", "3b", 0, 0, 0.5], ["Al", "6c", 0, 0, 0.1318], ["Al", "6c", 0, 0, 0.4081]], "relaxed_in": "r²SCAN", "starting_structure": "a calculated one from the Alexandria database"}, "ground_state": {"method": "r²SCAN", "program": "dft", "energy_above_hull_meV_per_atom": 75, "magnetic_order": "none"}, "notes_on_the_results": {"notes": ["The parameters are for atoms at rest. Velocities are for the γ ray of 73 keV. The splitting has the sign of eQVzz, for the ground level's tabulated quadrupole moment Q of +751 mb (Stone, IAEA, INDC(NDS)-0833, 2021).", "By Löwdin's projections in the DFT code, Ir's d orbitals hold 8.23 electrons, and dxy + dx²−y² − (dxz + dyz)/2 − dz² is −0.02, with z along the axis of Vzz. These counts move charge from anions to cations, so they compare only between sites with like neighbours, and to about 0.03 electron. A positive imbalance makes Vzz more positive, but uneven p orbitals, which aren't counted, often outweigh it.", "The isomer shift is against Ir metal, from the density at the nucleus by a straight line that is fitted to the measured shifts of 7 sites. So few sites make the known error itself unsure, and five of them are complex ions, which we calculated in salts of our own choice."]}, "run_times": {"this_property": ["r²SCAN single point with electric field gradients (8 atoms, 3,267 k-points): 70 s on 4 vCPUs (Intel Xeon).", "r²SCAN single point with electric field gradients on a coarser k-mesh as a check (8 atoms, 1,350 k-points): 32 s on 4 vCPUs (Intel Xeon).", "r²SCAN single point (8 atoms, 722 k-points): 14 s on 4 vCPUs (AMD EPYC).", "Together these used 7.7 vCPU-minutes."]}}